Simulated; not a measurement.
{"formula": "Np2Se5", "space_group": "P4_2/nmc", "property": "Bader charges", "method": {"name": "r²SCAN, with Bader's analysis of the density", "program": "our DFT code", "known_error": "In our tests on over 100 crystals, our DFT code's and VASP's mean charges of an element differed by 0.01 e in the median, and by about 0.3 e at most, in perchlorates, where our DFT code's match a calculation with all the electrons."}, "notes": ["Sites are numbered by element in the order of the structure's list, and are given only where an element's atoms differ by 0.05 e or more.", "A Bader charge is not an oxidation state: in a salt it's usually smaller, and in an alloy it also counts how the atoms share the space.", "Our own script averages the atoms' charges, and gives any maximum of the density on a bond between two like atoms of a non-metal or metalloid to those atoms.", "Electrons between the atoms, as in an electride, count as an atom's unless the density has a maximum there.", "The values leave out spin–orbit coupling.", "The remaining notes are on the crystal's structure and ground state.", "A partly filled 5f shell has several states in r²SCAN, and a calculation can end in one that is up to 0.1 eV per atom above the lowest, with another gap and another ranking of the magnetic orders.", "The ground state's moments on neptunium are the spins alone, without the orbital moments that spin–orbit coupling brings. The real moments on neptunium, and their order, may be quite different, or they may vanish.", "r²SCAN puts the filled 5f levels of neptunium too high and the empty ones too low, which can close a gap, and then makes its magnetic order unreliable.", "r²SCAN can give a metal moments that are too large, or that the real one lacks, and can choose the wrong order."], "caution": "The crystal's structure or ground state is in some doubt; see the notes after the results.", "structure": {"origin_choice": 2, "cell": {"a": 5.489, "c": 10.925}, "sites": [["Np", "4d", 0.25, 0.25, 0.1493], ["Se", "2a", 0.75, 0.25, 0.75], ["Se", "8g", 0.25, 0.508, 0.8969]], "relaxed_in": "r²SCAN", "starting_structure": "a measured one from the Crystallography Open Database"}, "values": {"mean_charges_e": {"Np": 1.85, "Se": -0.74}, "charges_of_unlike_sites_e": {"Se1": -0.96, "Se2": -0.68}, "mean_basin_volumes_Å3": {"Np": 19.9, "Se": 25.0}}, "ground_state": {"method": "r²SCAN", "program": "our DFT code", "energy_above_hull_meV_per_atom": 13, "magnetic_order": "ferromagnetic", "kind_of_order_is_decided_in_this_method": false}, "notes_on_the_results": {"notes": ["The remaining notes are on the crystal's structure and ground state.", "The magnetic order is undecided, since the states that were compared may fill their orbitals differently."]}, "run_times": {"this_property": ["Our DFT code, r²SCAN single point with Bader charges (14 atoms, 294 k-points, spin-polarised): 52 s on 16 vCPUs (AMD EPYC)."]}}